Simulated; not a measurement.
{"formula": "C10H16FeN6O2", "space_group": "Cc", "property": "Bader charges", "method": {"name": "r²SCAN+rVV10, with Bader's analysis of the density", "program": "our DFT code", "known_error": "In our tests on over 100 crystals, our DFT code's and VASP's mean charges of an element differed by 0.01 e in the median, and by about 0.3 e at most, in perchlorates, where our DFT code's match a calculation with all the electrons."}, "notes": ["Sites are numbered by element in the order of the structure's list, and are given only where an element's atoms differ by 0.05 e or more.", "A Bader charge is not an oxidation state: in a salt it's usually smaller, and in an alloy it also counts how the atoms share the space.", "Our own script averages the atoms' charges, and gives any maximum of the density on a bond between two like atoms of a non-metal or metalloid to those atoms.", "The remaining notes are on the crystal's structure and ground state.", "In a crystal of molecules, the gap in r²SCAN+rVV10 was typically 35 to 45% narrower than by G₀W₀ in our tests."], "structure": {"cell": {"a": 12.951, "b": 8.834, "c": 11.517, "beta": 100.59}, "sites": [["Fe", "4a", -0.0011, 0.2288, -0.0017], ["C", "4a", -0.0011, 0.0649, 0.6873], ["C", "4a", 0.0676, 0.1927, 0.1582], ["C", "4a", 0.1363, 0.0732, 0.33], ["C", "4a", 0.1799, 0.423, 0.1868], ["C", "4a", 0.1873, 0.2071, 0.3289], ["C", "4a", 0.2948, 0.0444, 0.0989], ["C", "4a", 0.3055, 0.2265, 0.6603], ["C", "4a", 0.3445, 0.1339, 0.0313], ["C", "4a", 0.4175, 0.1004, 0.5341], ["C", "4a", 0.4874, 0.0985, 0.9153], ["O", "4a", 0.1535, 0.3248, 0.8721], ["O", "4a", 0.377, 0.4748, 0.9118], ["N", "4a", 0.0635, 0.0664, 0.2258], ["N", "4a", 0.0879, 0.2908, 0.928], ["N", "4a", 0.1439, 0.279, 0.2247], ["N", "4a", 0.3403, 0.0971, 0.6004], ["N", "4a", 0.4189, 0.0443, 0.9927], ["N", "4a", 0.4244, 0.4155, 0.4539], ["H", "4a", -0.028, 0.2814, 0.3989], ["H", "4a", 0.0694, 0.417, 0.4561], ["H", "4a", 0.0268, 0.1207, 0.6142], ["H", "4a", 0.1137, 0.5006, 0.1651], ["H", "4a", 0.1437, -0.016, 0.3948], ["H", "4a", 0.237, 0.4703, 0.2587], ["H", "4a", 0.2552, 0.2999, 0.5974], ["H", "4a", 0.2316, 0.0672, 0.145], ["H", "4a", 0.2518, 0.2557, 0.3901], ["H", "4a", 0.2155, 0.4072, 0.1087], ["H", "4a", 0.2614, 0.1871, 0.7264], ["H", "4a", 0.3331, 0.2506, 0.0047], ["H", "4a", 0.3731, 0.2914, 0.7034], ["H", "4a", 0.4728, 0.0361, 0.832], ["H", "4a", 0.4178, 0.4698, 0.1568], ["H", "4a", 0.5025, 0.3578, 0.2612]], "relaxed_in": "r²SCAN+rVV10", "starting_structure": "a measured one from the Crystallography Open Database"}, "values": {"mean_charges_e": {"Fe": 1.05, "C": 0.44, "O": -0.54, "N": -0.93, "H": 0.08}, "charges_of_unlike_sites_e": {"C1": 0.34, "C2": 0.79, "C3": 0.36, "C4": 0.34, "C5": 0.36, "C6": 0.37, "C7": 0.35, "C8": 0.37, "C9": 0.8, "C10": 0.35, "N1": -1.33, "N2": -0.13, "N3": -1.33, "N4": -1.34, "N5": -1.33, "N6": -0.14, "H1": 0.07, "H2": 0.05, "H3": 0.04, "H4": 0.05, "H5": 0.14, "H6": 0.09, "H7": 0.03, "H8": 0.12, "H9": 0.13, "H10": 0.04, "H11": 0.07, "H12": 0.14, "H13": 0.07, "H14": 0.06, "H15": 0.05, "H16": 0.08}, "mean_basin_volumes_Å3": {"Fe": 11.4, "C": 10.0, "O": 17.0, "N": 11.7, "H": 6.3}}, "ground_state": {"method": "r²SCAN+rVV10", "program": "our DFT code", "energy_above_hull_meV_per_atom": 307, "magnetic_order": "none"}, "notes_on_the_results": {"notes": ["The basins leave out 2% of the cell, where the density is under 0.001 electrons per bohr³.", "The remaining notes are on the crystal's structure and ground state.", "Its volume ends 5% smaller than in the measured structure from which it began. The calculation leaves out thermal and zero-point expansion."]}, "run_times": {"this_property": ["Our DFT code, r²SCAN+rVV10 single point with Bader charges (70 atoms, 72 k-points): 89 s on 16 vCPUs (Intel Xeon)."]}}